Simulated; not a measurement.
{"material": "GaN with Sc on 29.2% of the cation sites, stress-free", "wanted": "its permittivity, stiffness and piezoelectric constants", "series": ["GaN with n Sc on cation sites, in a cell of 48 formula units, stress-free: the number n changes"], "method": "Plane-wave PAW DFT in our DFT code, at 0 K, in a neutral periodic cell of 48 formula units, Ga34Sc14N48, with a smooth cutoff centred at 570 eV (510 in HSE06). Structures were searched with the learned potential PET-MAD, and relaxed on the forces of r²SCAN+rVV10. The cations are in one fixed quasi-random arrangement. The cell's a and c are relaxed, and it keeps its hexagonal shape. Values in r²SCAN, PBEsol, LDA and HSE06 are each relaxed again in that functional, on its own lattice. Gaps are between the last filled and the first empty level on four k-points that include Γ, after a search for lower electronic states. Optical permittivities and Born charges are by perturbation theory, on k-points that our DFT code refines. The ions' harmonic response, the stiffness and the Berry phases are by finite differences on a shifted 2×2×2 k-mesh, and in HSE06 on those four points.", "definitions": "Permittivities are relative and at fixed strain, stiffnesses are at fixed field, and piezoelectric constants are the proper ones. All are those of one domain, with no part from moving walls, hopping defects or a change of phase. Axis 3 is c, from a cation to the anion that it bonds along c, and the tensors are averaged about it. d33f = e33/C33 and e31f = e31 − e33·C13/C33 are a clamped film's, kt² = e33²/(e33² + ε₀·ε33·C33), and the sound speed is the longitudinal one at open circuit. The effective polar frequency is that at which one vibration with all the Born charges' strength would give the ions' part of the permittivity. The shifts are means along axis 3, for a field or a strain along it, and linearity is tested only there. Coordinations are Hoppe's effective ones.", "known_errors": ["Mean errors of r²SCAN+rVV10 against measurements at room temperature, with marks that were set beforehand: undoped wurtzites' stiffness, 5% on 15 values (mark 10%); undoped wurtzites' piezoelectric constants, 17% on 6 values (mark 20%); undoped wurtzites' static permittivity, 8% on 5 values (mark 15%); d33 in wurtzite alloys other than AlScN, 57% on 4 values (mark 30%), which misses; their gain in d33, 37% on 6 changes with doping (mark 50%); wurtzites' optical permittivity, 12% on 11 values (mark 10%) and 37% on 5 changes with doping (mark 50%), which misses.", "For GaN alone, the sizes were off by these amounts: static permittivity +0 to +1% (2 values); stiffness −2 to +5% (5 values); optical permittivity +1% (1 value).", "Most alloys' measured values are films' or resonators', and laboratories differ by up to about half, so that error may not all be the method's. Strained films, GaN's piezoelectric constants and hosts other than AlN, GaN and ZnO weren't checked against measurements.", "Against denser k-meshes, in three alloys, the semilocal permittivities, stiffnesses and e33 moved by 0.2% at most, and the shears' e by under 2%.", "In 8 polar cells VASP, along our DFT code's patterns of shifts, differed on average by 12.6% in the ions' part of ε33, 1.2% in e33 and 0.3% in C33.", "In 12 nitride alloys, the standard deviation between two or three quasi-random arrangements was 0 to 8% in e33, 1 to 12% in d33f and 0 to 5% in ε33."], "phases": {"wurtzite": {"static_permittivity_33": {"r²SCAN+rVV10": 12.7, "r²SCAN": 12.76, "PBEsol": 13.42, "LDA": 13.04, "HSE06": 12.3}, "static_permittivity_11": {"r²SCAN+rVV10": 10.52, "r²SCAN": 10.6, "PBEsol": 11.13, "LDA": 10.82, "HSE06": 10.18}, "optical_permittivity_33": {"r²SCAN+rVV10": 5.86, "r²SCAN": 5.85, "PBEsol": 6.39, "LDA": 6.28, "HSE06": 5.47}, "optical_permittivity_11": {"r²SCAN+rVV10": 5.71, "r²SCAN": 5.7, "PBEsol": 6.19, "LDA": 6.1, "HSE06": 5.33}, "e33_C_per_m2": {"r²SCAN+rVV10": 1.58, "r²SCAN": 1.48, "PBEsol": 1.54, "LDA": 1.64, "HSE06": 1.51}, "e31_C_per_m2": {"r²SCAN+rVV10": -0.53, "r²SCAN": -0.5, "PBEsol": -0.52, "LDA": -0.56, "HSE06": -0.5}, "e15_C_per_m2": {"r²SCAN+rVV10": -0.27, "r²SCAN": -0.25, "PBEsol": -0.26, "LDA": -0.29, "HSE06": -0.25}, "d33_pm_per_V": {"r²SCAN+rVV10": 10.0, "r²SCAN": 9.2, "PBEsol": 10.4, "LDA": 10.8, "HSE06": 9.1}, "d31_pm_per_V": {"r²SCAN+rVV10": -4.0, "r²SCAN": -3.7, "PBEsol": -4.2, "LDA": -4.4, "HSE06": -3.6}, "d15_pm_per_V": {"r²SCAN+rVV10": -3.4, "r²SCAN": -3.1, "PBEsol": -3.6, "LDA": -3.7, "HSE06": -3.0}, "d33f_pm_per_V": {"r²SCAN+rVV10": 6.14, "r²SCAN": 5.76, "PBEsol": 6.31, "LDA": 6.4, "HSE06": 5.78}, "e31f_C_per_m2": {"r²SCAN+rVV10": -1.29, "r²SCAN": -1.18, "PBEsol": -1.26, "LDA": -1.38, "HSE06": -1.19}, "thickness_coupling_kt2_percent": {"r²SCAN+rVV10": 7.9, "r²SCAN": 7.0, "PBEsol": 7.5, "LDA": 8.3, "HSE06": 7.4}, "C33_GPa": {"r²SCAN+rVV10": 257, "r²SCAN": 257, "PBEsol": 244, "LDA": 256, "HSE06": 261}, "C11_GPa": {"r²SCAN+rVV10": 294, "r²SCAN": 292, "PBEsol": 280, "LDA": 296, "HSE06": 300}, "C12_GPa": {"r²SCAN+rVV10": 142, "r²SCAN": 137, "PBEsol": 136, "LDA": 147, "HSE06": 138}, "C13_GPa": {"r²SCAN+rVV10": 123, "r²SCAN": 119, "PBEsol": 118, "LDA": 128, "HSE06": 120}, "C44_GPa": {"r²SCAN+rVV10": 79, "r²SCAN": 79, "PBEsol": 74, "LDA": 77, "HSE06": 83}, "sound_speed_along_c_km_per_s": {"r²SCAN+rVV10": 7.29, "r²SCAN": 7.29, "PBEsol": 7.09, "LDA": 7.2, "HSE06": 7.35}, "gap_eV": {"r²SCAN+rVV10": 2.92, "r²SCAN": 2.92, "PBEsol": 2.47, "LDA": 2.68, "HSE06": 3.71}, "lattice_constants_A": {"r²SCAN+rVV10": [3.282, 5.195], "r²SCAN": [3.288, 5.21], "PBEsol": [3.283, 5.198], "LDA": [3.253, 5.149], "HSE06": [3.288, 5.204]}, "what_explains_them_in_r²SCAN+rVV10": {"c_over_a": 1.583, "mean_u": 0.3846, "least_and_most_buckling_of_a_column_A": [0.47, 0.66], "volume_per_cation_site_A3": 24.23, "density_g_per_cm3": 5.243, "by_element": {"Ga": {"coordination": 4.0, "bond_A": 1.957, "bader_charge_e": 1.65, "born_charge_11_33_e": [2.7, 2.79], "shift_against_N_pm_per_MV_per_cm": 0.27, "shift_against_N_pm_per_percent_of_strain": 0.87}, "Sc": {"coordination": 4.0, "bond_A": 2.077, "bader_charge_e": 1.89, "born_charge_11_33_e": [3.03, 3.29], "shift_against_N_pm_per_MV_per_cm": 0.4, "shift_against_N_pm_per_percent_of_strain": 2.13}, "N": {"coordination": 3.9, "bond_A": 1.984, "bader_charge_e": -1.72, "born_charge_11_33_e": [-2.8, -2.94]}}, "largest_shear_stress_that_the_held_shape_leaves_GPa": 0.3, "effective_polar_frequency_11_33_per_cm": [542, 478], "ions'_part_of_the_permittivity_33": {"linear": 6.83, "between fields of ±1 MV/cm": 6.83}, "with_the_ions_clamped": {"e33_C_per_m2": -0.88, "C33_GPa": 371}, "ions'_part_of_e33_C_per_m2": {"linear": 2.46, "between strains of ±0.5%": 2.45}}}}, "changes": {"from": "GaN, stress-free", "the wurtzite phase's static permittivity along c": {"r²SCAN+rVV10": 2.16, "r²SCAN": 2.13, "PBEsol": 2.23, "LDA": 2.34, "HSE06": 2.02, "methods_agree_on_the_sign": "yes"}, "the wurtzite phase's e33, in C/m²": {"r²SCAN+rVV10": 0.79, "r²SCAN": 0.75, "PBEsol": 0.79, "LDA": 0.83, "HSE06": 0.74, "methods_agree_on_the_sign": "yes"}, "the wurtzite phase's d33 with its plane clamped, in pm/V": {"r²SCAN+rVV10": 4.18, "r²SCAN": 3.94, "PBEsol": 4.35, "LDA": 4.42, "HSE06": 3.86, "methods_agree_on_the_sign": "yes"}, "the wurtzite phase's thickness coupling kt², in %": {"r²SCAN+rVV10": 6.3, "r²SCAN": 5.6, "PBEsol": 6.0, "LDA": 6.6, "HSE06": 5.8, "methods_agree_on_the_sign": "yes"}, "the wurtzite phase's C33, in GPa": {"r²SCAN+rVV10": -147, "r²SCAN": -142, "PBEsol": -138, "LDA": -153, "HSE06": -140, "methods_agree_on_the_sign": "yes"}}, "r²SCAN+rVV10_structure_of_the_wurtzite_phase": {"cell_A": [[9.846, 0.0, 0.0], [0.0, 11.369, 0.0], [0.0, 0.0, 10.39]], "fractional_positions": {"Ga": "0.9993 0.0078 0.0001; 0.1636 0.2512 0.0016; 0.9986 0.1648 0.2514; 0.1625 0.4126 0.2496; 0.9945 0.0050 0.5020; 0.1558 0.2534 0.5007; 0.9960 0.1697 0.7516; 0.1608 0.4163 0.7516; 0.0021 0.4961 0.9993; 0.9982 0.6673 0.2535; 0.1596 0.9220 0.2536; 0.9927 0.4959 0.5025; 0.9967 0.6634 0.7484; 0.1611 0.9194 0.7501; 0.3309 0.1721 0.2583; 0.5033 0.4095 0.2560; 0.5079 0.2484 0.5009; 0.3327 0.4950 0.0063; 0.5011 0.7482 0.9990; 0.5064 0.9199 0.2545; 0.5086 0.7498 0.5033; 0.5032 0.9140 0.7475; 0.8353 0.2495 0.0000; 0.6692 0.1620 0.2557; 0.6723 0.9978 0.5031; 0.8322 0.2496 0.5032; 0.6733 0.1655 0.7486; 0.8367 0.4166 0.7534; 0.6637 0.4994 0.9990; 0.8372 0.9186 0.2541; 0.6751 0.5004 0.5040; 0.8318 0.7499 0.5042; 0.6720 0.6682 0.7503; 0.8386 0.9195 0.7480", "Sc": "0.1588 0.7509 0.9985; 0.1594 0.7518 0.4963; 0.3307 0.0003 0.0045; 0.5007 0.2534 0.0021; 0.3353 0.0001 0.4867; 0.3284 0.1653 0.7403; 0.5046 0.4175 0.7425; 0.3351 0.6680 0.2411; 0.3310 0.4950 0.4891; 0.3339 0.6664 0.7515; 0.6709 0.0004 0.9952; 0.8349 0.4133 0.2450; 0.8349 0.7497 0.9926; 0.6686 0.6691 0.2495", "N": "0.9988 0.0033 0.1895; 0.1634 0.2477 0.1916; 0.9949 0.1674 0.4399; 0.1499 0.4130 0.4360; 0.9994 0.0058 0.6897; 0.1519 0.2556 0.6878; 0.0000 0.1714 0.9404; 0.1669 0.4150 0.9419; 0.0093 0.5056 0.1864; 0.1579 0.7574 0.2016; 0.9866 0.6583 0.4414; 0.1522 0.9247 0.4393; 0.9985 0.4994 0.6913; 0.1571 0.7538 0.6994; 0.9980 0.6532 0.9340; 0.1566 0.9242 0.9379; 0.3336 0.0034 0.2117; 0.5019 0.2445 0.2037; 0.3307 0.1818 0.4489; 0.5152 0.4124 0.4463; 0.3330 0.9880 0.6895; 0.5106 0.2427 0.6889; 0.3257 0.1713 0.9406; 0.4981 0.4243 0.9414; 0.3342 0.4852 0.1989; 0.5030 0.7626 0.1855; 0.3420 0.6728 0.4435; 0.5154 0.9114 0.4415; 0.3230 0.4948 0.6878; 0.5117 0.7510 0.6904; 0.3358 0.6609 0.9572; 0.4991 0.9085 0.9349; 0.6704 0.9997 0.1970; 0.8328 0.2388 0.1881; 0.6703 0.1625 0.4443; 0.8318 0.4126 0.4452; 0.6704 0.9993 0.6932; 0.8337 0.2517 0.6917; 0.6746 0.1727 0.9352; 0.8333 0.4156 0.9452; 0.6575 0.4955 0.1868; 0.8425 0.7563 0.1922; 0.6702 0.6648 0.4490; 0.8355 0.9156 0.4440; 0.6813 0.5061 0.6917; 0.8358 0.7531 0.6947; 0.6596 0.6617 0.9398; 0.8455 0.9225 0.9340"}}, "run_times": ["one phase's search with PET-MAD, and its r²SCAN+rVV10 relaxations in our DFT code (96 atoms): 138 s on 4 vCPUs (AMD EPYC).", "one phase's search with PET-MAD, and its r²SCAN+rVV10 relaxations in our DFT code (96 atoms): 148 s on 8 vCPUs (AMD EPYC).", "r²SCAN+rVV10 relaxations and responses to fields and strains, for 1 phase, in our DFT code (96 atoms): 126 s on one H200.", "the phases relaxed again in r²SCAN, in our DFT code, with steps from PET-MAD (96 atoms): 96 s on 4 vCPUs (AMD EPYC).", "r²SCAN relaxations and responses to fields and strains, for 1 phase, in our DFT code (96 atoms): 79 s on one H200.", "the phases relaxed again in PBEsol, in our DFT code, with steps from PET-MAD (96 atoms): 50 s on 4 vCPUs (AMD EPYC).", "PBEsol relaxations and responses to fields and strains, for 1 phase, in our DFT code (96 atoms): 73 s on one H200.", "the phases relaxed again in LDA, in our DFT code, with steps from PET-MAD (96 atoms): 49 s on 4 vCPUs (AMD EPYC).", "LDA relaxations and responses to fields and strains, for 1 phase, in our DFT code (96 atoms): 58 s on one H200.", "HSE06 relaxations and responses to fields and strains, for 1 phase, in our DFT code (96 atoms): 202 s on one H200."]}